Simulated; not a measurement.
{"formula": "CrRhPt2", "space_group": "I-4m2", "property": "plasma frequency and Fermi velocity", "method": {"name": "r²SCAN", "program": "The DFT code and BoltzTraP2 26.3.1", "known_error": "In our tests on 28 metals, its plasma frequencies missed the measured ones by 13% in the median and were mostly too high, most of all in the magnets Fe and FeSn, at 1.7 and 2.6 times the measured."}, "notes": ["BoltzTraP2 interpolated the bands from 1092 irreducible k-points. The sums over the Fermi surface are at 300 K, without spin–orbit coupling. The plasma frequency is Drude's, unscreened. All electrons are taken to have one mean free path λ, which isn't calculated. Correlations that make electrons heavier are left out.", "These are the figures of the magnetic order that is given, and can change much with that order.", "The remaining notes are on the crystal's structure and ground state.", "r²SCAN puts the magnetic metals Cr, Fe and Co too low in energy beside many of their compounds, so one that has been made can seem unstable, most of all where that element is among its competing phases.", "r²SCAN can give a metal moments that are too large, or that the real one lacks, and can choose the wrong order."], "structure": {"cell": {"a": 3.844, "c": 7.798}, "sites": [["Cr", "2a", 0, 0, 0], ["Rh", "2c", 0, 0.5, 0.25], ["Pt", "2b", 0, 0, 0.5], ["Pt", "2d", 0, 0.5, 0.75]], "relaxed_in": "r²SCAN", "starting_structure": "a calculated one from the Alexandria database"}, "values": {"plasma_frequency_eV": 4.64, "rms_fermi_velocity_1e5_m_per_s": 3.46, "resistivity_times_mean_free_path_1e-16_ohm_m2": 8.81, "lowest_plasma_frequency_eV": 3.6, "highest_plasma_frequency_eV": 5.08, "resistivity_times_mean_free_path_along_best_axis_1e-16_ohm_m2": 7.57, "resistivity_times_mean_free_path_along_worst_axis_1e-16_ohm_m2": 13.1}, "ground_state": {"method": "r²SCAN", "program": "dft", "energy_above_hull_meV_per_atom": 53, "magnetic_order": "antiferromagnetic"}, "notes_on_the_results": {"notes": ["The plasma frequency is 5.08 eV in the ab plane and 3.60 along c, with a root mean square of 4.64. On their own k-mesh, these sums have 0.99 states per eV and atom at the Fermi level.", "The resistivity times λ is 7.57 × 10⁻¹⁶ Ω m² in the ab plane and 13.1 along c, with a harmonic mean of 8.81.", "The remaining notes are on the crystal's structure and ground state.", "Another structure of this formula, one from OQMD in space group P4/mmm, lies 31 meV per atom below the crystal."]}, "run_times": {"this_property": ["r²SCAN single point with band energies, 8 runs (8 atoms, 810 k-points, spin-polarised): from 18 s (bands at 72 k-points) to 61 s (bands at 320 k-points) on 16 vCPUs, summing to 5.2 min.", "BoltzTraP2, band interpolation and Boltzmann transport, 4 runs (8 atoms, 18 bands): from 5 s (72 irreducible k-points) to 15 s (1,092 irreducible k-points) on 4 vCPUs (Intel Xeon), summing to 34 s.", "Together these used 85 vCPU-minutes."]}}